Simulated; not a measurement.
{"formula": "Ba4CdIn", "space_group": "P4/mmm", "property": "optical response and colour of a metal", "method": {"name": "r²SCAN", "program": "dft", "known_error": "In our tests on 21 metals, its reflectance near 633 nm missed the measured one by 4 percentage points in the median, but by 19 to 28 in copper, TiN and AuAl₂, and in an earlier test by 38 in VN."}, "notes": ["The spectrum is that of independent particles, without local fields or spin–orbit coupling. The free electrons' damping isn't calculated, but taken as 0.1 eV. The transitions between bands are smeared by 0.1 eV, and their lifetimes, which would smooth peaks and dips, are left out.", "A reflectance is a flat surface's at normal incidence, and the colour is that of its mirror reflection in daylight. They and ε are means over polarisations. The film is free-standing and has that mean ε, and the sunlight is AM1.5G. The sphere is far smaller than the wavelength, and a value for a range is a mean over photon energy.", "These are the figures of the magnetic order that is given, and can change much with that order. The plasma energy and colour can be far off if the moments are false. Local fields would change ε most for light polarised perpendicular to its layers.", "The lowest plasmon is taken as the first energy at which ε₁ rises through zero with an ε₂ under 2, or under 5 if that zero is sharp. The strongest peak of energy loss can lie far higher."], "caution": "The crystal's structure or ground state is in some doubt; see the notes after the results.", "values": {"unscreened_plasma_energy_of_free_electrons_eV": 2.64, "least_unscreened_plasma_energy_over_polarisations_eV": 1.29, "polarisation_of_plasmon_and_onset": "across c", "lowest_plasmon_eV": 7.83, "interband_onset_eV": null, "reflectance_percent": {"450 nm": 41, "550 nm": 51, "633 nm": 57, "650 nm": 58}, "permittivity_at_633_nm": {"ε1": -5.6, "ε2": 9.0}, "interband_ε2": {"0.5 eV": 53, "0.75 eV": 32, "1 eV": 24, "1.25 eV": 18, "1.5 eV": 14, "2 eV": 8.4, "3 eV": 4.9, "5 eV": 2.4}, "plasmonic_quality_−ε1/ε2_at_633_nm": 0.62, "colour_CIELAB": {"L*": 77, "a*": 3, "b*": 11, "C*": 12}, "sunlight_absorbed_by_an_opaque_piece_percent": 44, "daylight_through_a_10_nm_film_percent": 50, "width_of_hyperbolic_range_eV": 0.0, "absorption_of_a_small_sphere_in_water_um2_per_um3": {"400 to 700 nm": 39, "700 to 1350 nm": 8.6}, "mean_interband_ε2_from_800_to_2500_nm": 26}, "structure": {"cell": {"a": 4.285, "c": 15.685}, "sites": [["Ba", "2g", 0, 0, 0.3718], ["Ba", "2h", 0.5, 0.5, 0.1278], ["Cd", "1a", 0, 0, 0], ["In", "1d", 0.5, 0.5, 0.5]], "relaxed_in": "r²SCAN", "starting_structure": "a calculated one from the Open Quantum Materials Database"}, "ground_state": {"method": "r²SCAN", "program": "dft", "energy_above_hull_meV_per_atom": 14, "magnetic_order": "ferromagnetic", "kind_of_order_is_decided_in_this_method": false}, "notes_on_the_results": {"notes": ["The free electrons' plasma energy is 2.64 eV (3.1 across c and 1.3 along c). The plasmon is given for light polarised across c, where the crystal conducts best. With the transitions between bands, the lowest plasmon lies at 7.83 eV, where that polarisation's ε₁ rises through zero and ε₂, with the free electrons' part, is 0.55. By axis, the lowest plasmons are: 7.83 eV across c and 7.58 eV (a zero at 3.46 eV is too damped) along c.", "For light polarised across c, the ε₂ of the transitions between bands is already over 1 at 0.3 eV, the lowest energy that is looked at, so no onset is given. A clear window, in which it stays under 1 just above the plasmon, is looked for only where the plasmon lies under 5 eV.", "At 633 nm, by axis, ε is −6.8 + 8.5i across c and −3.2 + 10i along c. Depending on the polarisation, it reflects 61% across c and 50% along c, a contrast of 11 points.", "Between 0.5 and 5 eV, a small sphere of it in water absorbs with its most prominent peak at 4.84 eV, where its cross-section for each volume is 127 μm² per μm³ and ε is −1.7 + 2.4i for the polarisation that absorbs most. The sphere's plasmon needs ε₁ near −3.5 and a small ε₂.", "From 0.3 eV, the lowest energy that is looked at, to 0.66 eV, ε₁ is negative for one polarisation and positive for another, and that is the widest of several such stretches. But to count as hyperbolic it has to be larger in size than ε₂ in both, and no such range is 0.05 eV wide. Within that stretch it comes nearest at 0.30 eV, where ε is −59 + 91i across c and 36 + 51i along c.", "The remaining notes are on the crystal's structure and ground state.", "The magnetic order is undecided, since no order with opposed spins was tried. DFT often gives a metal weak moments that the real one lacks, so this one's may not be real."]}, "run_times": {"this_property": ["r²SCAN single point with independent-particle optics (6 atoms, 288 k-points, 134 bands, k·p interpolation between the k-points, spin-polarised): 1.9 min on 4 vCPUs (AMD EPYC)."]}}